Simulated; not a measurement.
{"formula": "K2PO2N", "space_group": "Cmcm", "property": "effective masses", "method": {"name": "r²SCAN without spin–orbit coupling or phonons, as the bare bands' conductivity masses, averaged over each edge's carriers at 300 K", "program": "The DFT code and BoltzTraP2 26.3.1", "known_error": "In our tests against HSE06 with spin–orbit coupling, r²SCAN's mean masses were 8% off for the electrons of 12 semiconductors and 13% off for the holes of nine, which were mostly too light."}, "notes": ["A carrier's mass is the harmonic mean over directions.", "The distance to the next band is the least at one k-point, among the states within 0.1 eV of the edge.", "The remaining notes are on the crystal's structure and ground state.", "The gap in r²SCAN is typically 20 to 30% too narrow, by our tests."], "values": {"electron_mass_mₑ": 0.53, "electron_masses_by_direction_mₑ": {"along a": 0.46, "along b": 0.53, "along c": 0.62}, "electron_density_of_states_mass_mₑ": 0.53, "effective_density_of_conduction_states_at_300_K_per_cm3": 9.5e+18, "conduction_bottom_at": "Γ", "distance_to_the_next_conduction_band_eV": 1.42, "hole_mass_mₑ": 1.0, "hole_masses_by_direction_mₑ": {"along c": 0.36, "along b": 8.3, "along a": 36}, "hole_density_of_states_mass_mₑ": 3.3, "effective_density_of_valence_states_at_300_K_per_cm3": 1.5e+20, "valence_top_at": "Γ", "distance_to_the_next_valence_band_eV": 0.28}, "structure": {"cell": {"a": 11.223, "b": 6.374, "c": 5.343}, "sites": [["K", "8g", 0.1515, 0.303, 0.25], ["P", "4c", 0, 0.8582, 0.25], ["O", "8g", 0.1129, 0.7168, 0.25], ["N", "4a", 0, 0, 0]], "relaxed_in": "r²SCAN", "starting_structure": "a calculated one from the Alexandria database"}, "ground_state": {"method": "r²SCAN", "program": "dft", "energy_above_hull_meV_per_atom": 19, "magnetic_order": "none"}, "run_times": {"this_property": ["r²SCAN single point with band energies, 2 runs (12 atoms, 48 k-points): 10 s (bands at 4 k-points) and 12 s (bands at 58 k-points) on 4 vCPUs (Intel Xeon).", "r²SCAN single point with band energies, 4 runs (12 atoms, 48 k-points): from 8 s (bands at 163 k-points) to 10 s (bands at 320 k-points) on 16 vCPUs (Intel Xeon), summing to 36 s.", "BoltzTraP2, band interpolation and Boltzmann transport (12 atoms, 3 bands, 445 irreducible k-points): 14 s on 4 vCPUs (AMD EPYC).", "Together these used 12 vCPU-minutes."]}}